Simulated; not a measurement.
{"material": "Pa-3 PdAs₂(100) on P6/mmm LaZn₅(10-10)", "family": "joints between two conductors", "design": {"substrate": "LaZn5", "film": "PdAs2", "fit": 1}, "method": "One abrupt interface between two stoichiometric slabs in vacuum, at 0 K, with the film strained to the substrate. Indices are on the axes of each space group's standard setting. Each crystal was relaxed beforehand in r²SCAN+rVV10 in VASP. The learned potential PET-MAD ranked its faces and endings, and with D3 chose the arrangement, and but for magnetic metals and some other magnets set the film's thinning and inner displacements and each slab's far face, which DFT holds as they are. r²SCAN+rVV10 in our DFT code (PAW, 480 eV, dipole correction) relaxed up to 6 Å on each side of the interface, and the same atoms of each slab alone, for up to three pairs of endings. The values are those of the pair with the highest work of separation less the cost of its two cuts, which is the potential's less what the bare slabs gain in DFT.", "check_against_measurements": {"summary": "The works were compared with published values for 30 pairs. The 6 pairs of solid elements, whose values rest on estimated surface energies, were 0.27 J/m² off (root mean square), but the 24 of a metal on a carbide, nitride or boride, mostly measured as liquid drops and then raised by 28% (the median by which the solid metals' calculated surface energies exceed their liquids' measured surface tensions), were 1.3 J/m² too high on average, and their differences hardly beat predicting none (1.15 against 1.26 J/m²). The work functions of 41 faces, nearly all of elements, were 0.31 eV off, and 0.11 eV too low on average. Works between other compounds, and the distance, are unchecked. About a fifth of the library was added after this comparison: most of its magnets, ordered alloys and semimetals, every crystal of over 24 atoms, and those with Pr, Nd or a noble gas.", "properties": {"work of separation": {"bar": "missed, with an error in a change of 1.18 J/m², against a bar of 0.45 and 1.44 for predicting no change", "least_change_taken_as_resolved": "1.45 J/m²"}, "contact potential": {"bar": "missed, with an error in a change of 0.41 eV, against a bar of 0.30 and 0.82 for predicting no change", "least_change_taken_as_resolved": "0.45 eV"}}}, "warnings": ["Nothing tests how far the two crystals would react in time, or whether this interface could be grown. Other faces, endings or oxygen contents can give very different values."], "substrate": {"formula": "LaZn5", "space_group": "P6/mmm", "lattice_lengths_A": [5.41, 5.41, 4.183], "face": "(10-10)", "cells_in_the_ending": 1, "outer_planes_before_relaxing": "LaZn, Zn at 1.6 Å, Zn₂ at 2.3 Å", "on_the_relaxed_bare_face": "each element's outermost atom lies at a depth of 0.0 Å for La and 0.0 Å for Zn", "bare_work_function_eV": 3.12}, "film": {"formula": "PdAs2", "space_group": "Pa-3", "lattice_lengths_A": [6.01, 6.01, 6.01], "face": "(100)", "cells_in_the_ending": 1, "outer_planes_before_relaxing": "As₂, Pd₂ at 0.7 Å, As₂ at 1.4 Å", "on_the_relaxed_bare_face": "each element's outermost atom lies at a depth of 0.0 Å for As and 0.9 Å for Pd", "note": "The lattice lengths are the unstrained crystal's, and the bare levels the strained film's.", "bare_work_function_eV": 5.21}, "fit": "4 cells of PdAs₂(100) on 6 of LaZn₅(10-10), with [011] along [0001], in 135.8 Å² and 204 atoms; the film is strained by −1.6% and −4.5% in the plane and +2.2% along its normal", "values": {"work_of_separation_J_per_m2": 2.25, "shortest_distance_across_A": 2.38, "contact_potential_eV": 2.08}, "standard_errors": {"work_of_separation_J_per_m2": 0.05, "contact_potential_eV": 0.4, "shortest_distance_across_A": 0.03}, "definitions": {"work_of_separation_J_per_m2": "The energy to part the interface into two relaxed slabs, with the film still strained.", "shortest_distance_across_A": "The shortest distance between an atom of the substrate and one of the film.", "contact_potential_eV": "The film's work function less the substrate's, on the bare faces that join.", "standard_errors": "Rough allowances for tied endings, a field in a slab, charge in r²SCAN's bands or a semimetal's gap on the k-mesh. They aren't statistical, and leave out the method's own error."}, "search": ["the learned potential PET-MAD, with D3's dispersion, relaxed 30 placings of 3 pairs of endings, and has a work of separation of 2.67 J/m² for this one", "LaZn₅ ends, before relaxing and in one cell of its face, in LaZn, Zn at 1.6 Å, Zn₂ at 2.3 Å", "PdAs₂ ends, before relaxing and in one cell of its face, in As₂, Pd₂ at 0.7 Å, As₂ at 1.4 Å"], "other_endings": ["in the same DFT with LaZn₅ ending in Zn, LaZn at 1.6 Å, which ranks 0.01 J/m² behind: contact potential +1.28 eV and work of separation 2.36 J/m², with a bare work function of 3.93 eV for LaZn₅ and As–Zn nearest across (its joined cell's furthest atom, of Zn, moved 2.36 Å; less sure, for a rearranged joined cell and a rearranged bare slab)", "in the same DFT with LaZn₅ ending in Zn, Zn₂ at 0.8 Å, Zn at 1.6 Å, which ranks 0.36 J/m² behind: contact potential +1.03 eV and work of separation 1.83 J/m², with a bare work function of 4.18 eV for LaZn₅ and As–Zn nearest across (its joined cell's furthest atom, of Zn, moved 0.54 Å)", "another pair of endings ties with the first, in this ranking or in the potential's alone, so its values could have come first"], "bonding": "shortest distance across 2.38 Å (As–Zn, the film's atom first); contacts within 1.17 times their covalent radii and 0.7 Å of both atoms' shortest: As–Zn 3.7 per nm² at 2.38–2.57 Å, As–La 7.4 per nm² at 2.85–3.40 Å, Pd–La 5.2 per nm² at 2.93–3.57 Å, Pd–Zn 0.7 per nm² at 2.95 Å", "structure": {"cell_A": [[8.366, 0.0, 0.0], [0.0, 16.229, 0.0], [0.0, 0.0, 38.4]], "symbols": "Zn Zn Zn Zn La Zn Zn Zn Zn Zn La Zn Zn Zn Zn Zn La Zn Zn Zn Zn Zn La Zn Zn Zn Zn Zn La Zn Zn Zn Zn Zn La Zn Zn Zn Zn Zn La Zn Zn Zn Zn Zn La Zn Zn Zn Zn Zn La Zn Zn Zn Zn Zn La Zn Zn Zn Zn Zn La Zn Zn Zn Zn Zn La Zn Zn Zn Zn Zn La Zn Zn Zn Zn Zn La Zn Zn Zn Zn Zn La Zn Zn Zn Zn Zn La Zn Zn Zn Zn Zn La Zn Zn Zn Zn Zn La Zn As As Pd Pd As As As As Pd Pd As As As As Pd Pd As As As As Pd Pd As As As As Pd Pd As As As As Pd Pd As As As As Pd Pd As As As As Pd Pd As As As As Pd Pd As As As As Pd Pd As As As As Pd Pd As As As As Pd Pd As As As As Pd Pd As As As As Pd Pd As As As As Pd Pd As As As As Pd Pd As As", "substrate_atoms": 108, "positions_from_the_learned_potential_A": [[8.36, 16.22, 6.63], [2.08, 1.28, 7.4], [2.09, 4.12, 7.41], [8.36, 2.7, 7.74], [0.0, 5.41, 9.62], [2.09, 2.7, 9.58], [8.37, 2.7, 11.15], [2.09, 4.06, 11.89], [2.09, 1.35, 11.89], [0.0, 5.41, 12.67], [0.0, 2.71, 14.24], [2.12, 5.4, 14.22], [8.36, 0.02, 15.89], [2.12, 1.39, 16.47], [2.09, 4.06, 16.54], [0.01, 2.64, 17.37], [8.32, 0.01, 19.13], [2.17, 2.65, 18.79], [8.36, 5.4, 6.63], [2.08, 6.69, 7.4], [2.09, 9.53, 7.41], [8.36, 8.11, 7.74], [0.0, 10.82, 9.62], [2.09, 8.11, 9.58], [8.37, 8.11, 11.15], [2.09, 9.47, 11.89], [2.09, 6.76, 11.89], [0.0, 10.82, 12.67], [0.01, 8.11, 14.18], [2.1, 10.82, 14.2], [0.01, 5.44, 15.74], [2.1, 6.74, 16.55], [2.11, 9.5, 16.49], [0.0, 8.14, 17.23], [0.05, 5.45, 18.86], [2.06, 8.19, 18.67], [8.36, 10.81, 6.63], [2.08, 12.1, 7.4], [2.09, 14.94, 7.41], [8.36, 13.52, 7.74], [0.0, 16.23, 9.62], [2.09, 13.52, 9.58], [8.37, 13.52, 11.15], [2.09, 14.88, 11.89], [2.09, 12.17, 11.89], [0.0, 16.23, 12.67], [0.0, 13.54, 14.21], [2.05, 0.01, 14.21], [8.36, 10.79, 15.7], [2.05, 12.13, 16.53], [2.07, 14.88, 16.55], [8.36, 13.59, 17.31], [8.33, 10.81, 18.84], [2.08, 13.51, 18.8], [4.17, 16.22, 6.63], [6.27, 1.28, 7.4], [6.27, 4.12, 7.41], [4.18, 2.7, 7.74], [4.18, 5.41, 9.62], [6.27, 2.7, 9.58], [4.18, 2.7, 11.15], [6.27, 4.06, 11.89], [6.27, 1.35, 11.89], [4.18, 5.41, 12.67], [4.2, 2.72, 14.25], [6.25, 5.41, 14.23], [4.18, 16.21, 15.65], [6.26, 1.38, 16.56], [6.34, 4.08, 16.58], [4.27, 2.88, 17.4], [4.13, 0.02, 18.68], [6.37, 2.76, 19.05], [4.17, 5.4, 6.63], [6.27, 6.69, 7.4], [6.27, 9.53, 7.41], [4.18, 8.11, 7.74], [4.18, 10.82, 9.62], [6.27, 8.11, 9.58], [4.18, 8.11, 11.15], [6.27, 9.47, 11.89], [6.27, 6.76, 11.89], [4.18, 10.82, 12.67], [4.18, 8.1, 14.2], [6.26, 10.82, 14.19], [4.2, 5.4, 15.91], [6.27, 6.74, 16.55], [6.24, 9.49, 16.48], [4.17, 8.06, 17.27], [4.08, 5.45, 19.2], [6.29, 8.21, 18.62], [4.17, 10.81, 6.63], [6.27, 12.1, 7.4], [6.27, 14.94, 7.41], [4.18, 13.52, 7.74], [4.18, 16.23, 9.62], [6.27, 13.52, 9.58], [4.18, 13.52, 11.15], [6.27, 14.88, 11.89], [6.27, 12.17, 11.89], [4.18, 16.23, 12.67], [4.18, 13.52, 14.2], [6.31, 0.0, 14.22], [4.17, 10.84, 15.76], [6.29, 12.15, 16.46], [6.26, 14.91, 16.53], [4.13, 13.44, 17.27], [4.22, 10.79, 18.95], [6.19, 13.46, 18.61], [0.41, 15.09, 31.77], [7.79, 1.91, 31.75], [5.67, 13.06, 30.88], [5.71, 0.93, 30.87], [6.91, 15.11, 30.27], [7.78, 11.92, 30.3], [1.5, 14.02, 28.6], [0.57, 0.92, 28.61], [3.6, 15.11, 27.87], [7.78, 15.11, 27.87], [5.69, 16.19, 27.12], [6.64, 13.08, 27.12], [0.38, 15.11, 25.58], [7.79, 2.02, 25.52], [5.7, 13.08, 24.8], [5.7, 0.92, 24.81], [6.85, 15.12, 24.12], [7.81, 12.01, 24.1], [1.59, 14.02, 22.42], [0.57, 0.9, 22.37], [3.67, 15.11, 21.73], [7.83, 15.03, 21.85], [5.84, 16.13, 21.01], [6.78, 13.02, 20.88], [0.41, 6.97, 31.77], [7.79, 10.02, 31.75], [5.67, 4.94, 30.88], [5.71, 9.04, 30.87], [6.91, 7.0, 30.27], [7.78, 3.81, 30.3], [1.5, 5.9, 28.6], [0.57, 9.04, 28.61], [3.6, 7.0, 27.87], [7.78, 7.0, 27.87], [5.69, 8.08, 27.12], [6.64, 4.97, 27.12], [0.36, 6.97, 25.54], [7.79, 10.11, 25.55], [5.69, 4.96, 24.8], [5.71, 9.03, 24.8], [6.84, 7.0, 24.06], [7.78, 3.88, 24.01], [1.53, 5.91, 22.32], [0.59, 8.98, 22.36], [3.63, 7.01, 21.78], [7.78, 6.93, 21.74], [5.74, 8.0, 20.92], [6.54, 4.88, 20.93], [4.6, 2.92, 31.77], [3.6, 5.97, 31.75], [1.48, 0.89, 30.88], [1.53, 4.98, 30.87], [2.72, 2.94, 30.27], [3.6, 15.98, 30.3], [5.68, 1.85, 28.6], [4.75, 4.98, 28.61], [7.78, 2.94, 27.87], [3.6, 2.94, 27.87], [1.51, 4.02, 27.12], [2.45, 0.91, 27.12], [4.54, 2.93, 25.55], [3.6, 6.06, 25.55], [1.51, 0.91, 24.78], [1.51, 4.96, 24.76], [2.67, 2.93, 24.05], [3.61, 16.05, 24.06], [5.7, 1.82, 22.42], [4.7, 4.92, 22.43], [7.77, 2.9, 21.64], [3.6, 2.87, 21.71], [1.59, 3.95, 20.9], [2.44, 0.84, 20.88], [4.6, 11.03, 31.77], [3.6, 14.08, 31.75], [1.48, 9.0, 30.88], [1.53, 13.1, 30.87], [2.72, 11.05, 30.27], [3.6, 7.87, 30.3], [5.68, 9.96, 28.6], [4.75, 13.09, 28.61], [7.78, 11.06, 27.87], [3.6, 11.05, 27.87], [1.51, 12.13, 27.12], [2.45, 9.02, 27.12], [4.55, 11.05, 25.56], [3.62, 14.17, 25.54], [1.5, 9.01, 24.8], [1.53, 13.09, 24.82], [2.66, 11.05, 24.1], [3.61, 7.96, 24.09], [5.78, 9.96, 22.36], [4.83, 13.08, 22.36], [7.88, 11.06, 21.77], [3.66, 11.03, 21.83], [1.7, 12.15, 20.9], [2.53, 9.0, 20.91]], "relaxed_positions_A": [[8.36, 16.22, 6.63], [2.08, 1.28, 7.4], [2.09, 4.12, 7.41], [8.36, 2.7, 7.74], [0.0, 5.41, 9.62], [2.09, 2.7, 9.58], [8.37, 2.7, 11.15], [2.09, 4.06, 11.89], [2.09, 1.35, 11.89], [0.0, 5.41, 12.67], [-0.0, 2.71, 14.26], [2.12, 5.4, 14.24], [8.36, 0.01, 15.94], [2.12, 1.39, 16.5], [2.07, 4.04, 16.54], [-0.01, 2.64, 17.38], [8.32, 0.06, 19.24], [2.15, 2.64, 18.83], [8.36, 5.4, 6.63], [2.08, 6.69, 7.4], [2.09, 9.53, 7.41], [8.36, 8.11, 7.74], [0.0, 10.82, 9.62], [2.09, 8.11, 9.58], [8.37, 8.11, 11.15], [2.09, 9.47, 11.89], [2.09, 6.76, 11.89], [0.0, 10.82, 12.67], [0.01, 8.11, 14.2], [2.1, 10.82, 14.23], [-0.0, 5.44, 15.8], [2.09, 6.72, 16.62], [2.11, 9.5, 16.53], [-0.0, 8.1, 17.27], [0.02, 5.41, 18.91], [2.05, 8.16, 18.74], [8.36, 10.81, 6.63], [2.08, 12.1, 7.4], [2.09, 14.94, 7.41], [8.36, 13.52, 7.74], [0.0, 16.23, 9.62], [2.09, 13.52, 9.58], [8.37, 13.52, 11.15], [2.09, 14.88, 11.89], [2.09, 12.17, 11.89], [0.0, 16.23, 12.67], [0.0, 13.54, 14.23], [2.05, 0.01, 14.22], [8.36, 10.79, 15.74], [2.05, 12.16, 16.55], [2.08, 14.9, 16.58], [8.37, 13.64, 17.34], [8.33, 10.82, 18.85], [2.08, 13.52, 18.87], [4.17, 16.22, 6.63], [6.27, 1.28, 7.4], [6.27, 4.12, 7.41], [4.18, 2.7, 7.74], [4.18, 5.41, 9.62], [6.27, 2.7, 9.58], [4.18, 2.7, 11.15], [6.27, 4.06, 11.89], [6.27, 1.35, 11.89], [4.18, 5.41, 12.67], [4.2, 2.72, 14.27], [6.25, 5.41, 14.24], [4.18, 16.21, 15.71], [6.25, 1.39, 16.59], [6.33, 4.06, 16.6], [4.26, 2.89, 17.42], [4.13, 0.05, 18.74], [6.35, 2.7, 19.13], [4.17, 5.4, 6.63], [6.27, 6.69, 7.4], [6.27, 9.53, 7.41], [4.18, 8.11, 7.74], [4.18, 10.82, 9.62], [6.27, 8.11, 9.58], [4.18, 8.11, 11.15], [6.27, 9.47, 11.89], [6.27, 6.76, 11.89], [4.18, 10.82, 12.67], [4.19, 8.1, 14.22], [6.26, 10.83, 14.23], [4.19, 5.4, 15.97], [6.27, 6.72, 16.6], [6.25, 9.48, 16.53], [4.17, 8.01, 17.31], [4.03, 5.41, 19.31], [6.3, 8.2, 18.7], [4.17, 10.81, 6.63], [6.27, 12.1, 7.4], [6.27, 14.94, 7.41], [4.18, 13.52, 7.74], [4.18, 16.23, 9.62], [6.27, 13.52, 9.58], [4.18, 13.52, 11.15], [6.27, 14.88, 11.89], [6.27, 12.17, 11.89], [4.18, 16.23, 12.67], [4.19, 13.52, 14.21], [6.31, 0.01, 14.23], [4.17, 10.86, 15.8], [6.3, 12.16, 16.53], [6.25, 14.93, 16.58], [4.13, 13.48, 17.31], [4.25, 10.8, 18.99], [6.21, 13.54, 18.69], [0.41, 15.1, 31.82], [7.79, 1.92, 31.81], [5.67, 13.07, 30.94], [5.71, 0.94, 30.93], [6.91, 15.12, 30.33], [7.78, 11.93, 30.35], [1.5, 14.03, 28.66], [0.57, 0.93, 28.67], [3.6, 15.12, 27.93], [7.78, 15.12, 27.93], [5.69, 16.2, 27.18], [6.64, 13.09, 27.17], [0.34, 15.11, 25.64], [7.79, 2.04, 25.59], [5.69, 13.08, 24.88], [5.7, 0.93, 24.87], [6.82, 15.12, 24.19], [7.79, 12.03, 24.16], [1.57, 13.98, 22.52], [0.57, 0.89, 22.47], [3.65, 15.07, 21.83], [7.84, 15.01, 21.91], [5.83, 16.06, 21.08], [6.76, 12.99, 20.97], [0.41, 6.98, 31.82], [7.79, 10.03, 31.81], [5.67, 4.95, 30.94], [5.71, 9.05, 30.93], [6.91, 7.01, 30.33], [7.78, 3.82, 30.35], [1.5, 5.91, 28.66], [0.57, 9.05, 28.67], [3.6, 7.01, 27.93], [7.78, 7.01, 27.93], [5.69, 8.08, 27.18], [6.64, 4.97, 27.17], [0.34, 6.98, 25.6], [7.79, 10.15, 25.61], [5.69, 4.96, 24.88], [5.71, 9.05, 24.88], [6.83, 7.01, 24.13], [7.79, 3.9, 24.09], [1.54, 5.88, 22.4], [0.61, 8.98, 22.47], [3.65, 6.98, 21.83], [7.8, 6.92, 21.81], [5.75, 8.0, 21.01], [6.54, 4.87, 21.02], [4.6, 2.93, 31.82], [3.6, 5.98, 31.81], [1.48, 0.89, 30.94], [1.53, 4.99, 30.93], [2.72, 2.95, 30.33], [3.6, 15.99, 30.35], [5.69, 1.85, 28.66], [4.75, 4.99, 28.67], [7.78, 2.95, 27.93], [3.6, 2.95, 27.93], [1.51, 4.03, 27.18], [2.45, 0.92, 27.17], [4.52, 2.93, 25.62], [3.6, 6.09, 25.6], [1.49, 0.92, 24.86], [1.52, 4.98, 24.84], [2.66, 2.95, 24.11], [3.6, 16.08, 24.14], [5.72, 1.79, 22.45], [4.72, 4.91, 22.54], [7.79, 2.89, 21.7], [3.64, 2.86, 21.77], [1.6, 3.93, 20.98], [2.46, 0.83, 21.0], [4.6, 11.04, 31.82], [3.6, 14.09, 31.81], [1.48, 9.01, 30.94], [1.53, 13.11, 30.93], [2.72, 11.06, 30.33], [3.6, 7.88, 30.35], [5.69, 9.97, 28.66], [4.75, 13.1, 28.67], [7.78, 11.07, 27.93], [3.6, 11.06, 27.93], [1.51, 12.14, 27.18], [2.45, 9.03, 27.17], [4.52, 11.04, 25.62], [3.62, 14.19, 25.6], [1.49, 9.03, 24.88], [1.52, 13.1, 24.9], [2.64, 11.07, 24.15], [3.6, 7.98, 24.16], [5.79, 9.94, 22.45], [4.83, 13.04, 22.45], [7.9, 11.03, 21.82], [3.68, 11.0, 21.86], [1.71, 12.15, 20.99], [2.51, 8.95, 20.99]], "largest_force_eV_per_A": 0.022}, "run_times": ["structure search with the learned potential PET-MAD and D3 (204 atoms): 360 s on 16 vCPUs (AMD EPYC).", "r²SCAN+rVV10 relaxation of a slab in our DFT code, 7 runs (96 to 204 atoms): 208 to 923 s each on 16 vCPUs (AMD EPYC).", "r²SCAN+rVV10 single point of a slab in our DFT code, 7 runs (96 to 204 atoms): 106 to 612 s each on 16 vCPUs (AMD EPYC, Intel Xeon)."]}